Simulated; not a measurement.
{"formula": "TiMnRhSi", "space_group": "F-43m", "property": "infrared spectrum", "method": {"name": "r²SCAN, from the harmonic vibrations at Γ and the Born charges", "program": "dft", "known_error": "In our tests of r²SCAN on 200 measured infrared and Raman lines of 41 crystals, half of the frequencies were within 1.6% and nine in ten within 7%, soft ones worst, but no intensity was compared with a measurement."}, "notes": ["By symmetry, the optical modes are 3T2, seen in both Raman and infrared spectra.", "Only a few kinds of bond are examined in naming a mode's motion, so it may also stretch others.", "The lines are at their harmonic, transverse frequencies. Stability away from Γ wasn't calculated. Intensities are areas, averaged over directions and for a mole of the formula as it's written. A relative one has the largest as 100. Only the main shares of the kinetic energy are given.", "The remaining notes are on the crystal's structure and ground state.", "In an intermetallic compound, boride, carbide or silicide of a transition metal, the gap in r²SCAN can be too wide as well as too narrow."], "structure": {"cell": {"a": 5.856}, "sites": [["Ti", "4a", 0, 0, 0], ["Mn", "4c", 0.25, 0.25, 0.25], ["Rh", "4d", 0.75, 0.75, 0.75], ["Si", "4b", 0.5, 0.5, 0.5]], "relaxed_in": "r²SCAN", "starting_structure": "a calculated one from the Open Quantum Materials Database"}, "values": {"infrared_active_lines": 3, "strongest_line_cm-1": 272, "its_intensity_km_per_mol": 3089, "total_intensity_km_per_mol": 6237, "highest_polar_longitudinal_frequency_cm-1": 399, "lines": [{"frequency_cm-1": 272, "symmetry": "T2", "relative_intensity": 100, "raman_active": true, "kinetic_energy": "Rh 47%, Ti 42%"}, {"frequency_cm-1": 287, "symmetry": "T2", "relative_intensity": 73, "raman_active": true, "kinetic_energy": "Mn 70%, Ti 20%"}, {"frequency_cm-1": 312, "symmetry": "T2", "relative_intensity": 29, "raman_active": true, "kinetic_energy": "Si 77%, Ti 18%", "motion": "stretches Mn–Si and Rh–Si"}]}, "ground_state": {"method": "r²SCAN", "program": "dft", "energy_above_hull_meV_per_atom": 65, "magnetic_order": "none"}, "notes_on_the_results": {"notes": ["The Born charges, as means over directions and each element's atoms, are 5.68 for Ti, −5.68 for Mn, −4.39 for Rh and 4.38 for Si. A flat surface's strongest phonon polariton, at which the permittivity is −1, lies at 396 cm⁻¹."]}, "run_times": {"this_property": ["r²SCAN DFPT Γ-point phonons, permittivity and Born charges with their ground state (4 atoms, 432 k-points, further k-points of its own for the field's response): 24 s on 4 vCPUs (Intel Xeon)."]}}